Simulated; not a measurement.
{"formula": "Ta2PdAl3", "space_group": "P6_3/mmc", "property": "plasma frequency and Fermi velocity", "method": {"name": "r²SCAN", "program": "The DFT code and BoltzTraP2 26.3.1", "known_error": "In our tests on 28 metals, its plasma frequencies missed the measured ones by 13% in the median and were mostly too high, most of all in the magnets Fe and FeSn, at 1.7 and 2.6 times the measured."}, "notes": ["BoltzTraP2 interpolated the bands from 3978 irreducible k-points. The sums over the Fermi surface are at 300 K, without spin–orbit coupling. The plasma frequency is Drude's, unscreened. All electrons are taken to have one mean free path λ, which isn't calculated. Correlations that make electrons heavier are left out."], "values": {"plasma_frequency_eV": 2.96, "rms_fermi_velocity_1e5_m_per_s": 4.23, "resistivity_times_mean_free_path_1e-16_ohm_m2": 25.5, "lowest_plasma_frequency_eV": 2.39, "highest_plasma_frequency_eV": 3.86, "resistivity_times_mean_free_path_along_best_axis_1e-16_ohm_m2": 15.9, "resistivity_times_mean_free_path_along_worst_axis_1e-16_ohm_m2": 36.6}, "structure": {"cell": {"a": 5.175, "c": 7.96}, "sites": [["Ta", "4f", "1/3", "2/3", 0.0707], ["Pd", "2a", 0, 0, 0], ["Al", "6h", 0.8291, 0.6582, 0.25]], "relaxed_in": "r²SCAN", "starting_structure": "a calculated one from the Open Quantum Materials Database"}, "ground_state": {"method": "r²SCAN", "program": "dft", "energy_above_hull_meV_per_atom": 0, "magnetic_order": "none"}, "notes_on_the_results": {"notes": ["The plasma frequency is 2.39 eV in the ab plane and 3.86 along c, with a root mean square of 2.96. On their own k-mesh, these sums have 0.29 states per eV and atom at the Fermi level.", "The resistivity times λ is 36.6 × 10⁻¹⁶ Ω m² in the ab plane and 15.9 along c, with a harmonic mean of 25.5."]}, "run_times": {"this_property": ["r²SCAN single point with band energies (12 atoms, 320 k-points, bands at 48 k-points): 11 s on 4 vCPUs (AMD EPYC).", "r²SCAN single point with band energies, 12 runs (12 atoms, 320 k-points): from 8 s (bands at 105 k-points) to 41 s (bands at 1,326 k-points) on 16 vCPUs (AMD EPYC), summing to 3.9 min.", "BoltzTraP2, band interpolation and Boltzmann transport, 5 runs (12 atoms): from 4 s (4 bands, 48 irreducible k-points) to 19 s (5 bands, 1,440 irreducible k-points) on 4 vCPUs (Intel Xeon), summing to 37 s.", "BoltzTraP2, band interpolation and Boltzmann transport (12 atoms, 5 bands, 3,978 irreducible k-points): 86 s on 32 vCPUs (AMD EPYC).", "Together these used 1.9 vCPU-hours."]}}